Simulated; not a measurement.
{"formula": "Mg5Pd4Pt", "space_group": "P4/mmm", "property": "electric field gradients and quadrupole couplings", "method": {"name": "r²SCAN", "program": "our DFT code", "known_error": "These runs use's own PAW data, which differ from the ground state's."}, "notes": ["The gradients are for atoms at rest. Vzz is the tensor's principal value of largest size. A coupling is the size of eQVzz/h, for the isotope's tabulated quadrupole moment Q (Stone, IAEA, INDC(NDS)-0833, 2021). A site's number counts its element's sites in the structure's order.", "Spin–orbit coupling is left out, which can move the gradients at and beside Pt. In our tests it moved some heavy elements' by next to nothing, and Bi's in Bi₂Se₃ by over half.", "We haven't compared a gradient at Pt with measurement, so the known error doesn't cover it."], "caution": "Some of these results are doubtful; see the notes after them.", "values": {"sites": {"Mg1": {"Vzz_1e21_V_per_m2": 0.36, "asymmetry": 0.0, "isotope": "25Mg", "quadrupole_coupling_size_MHz": 1.73, "highest_NQR_line_MHz": 0.519}, "Mg2": {"Vzz_1e21_V_per_m2": 0.34, "asymmetry": 0.0, "isotope": "25Mg", "quadrupole_coupling_size_MHz": 1.61, "highest_NQR_line_MHz": 0.484}, "Mg3": {"Vzz_1e21_V_per_m2": 0.31, "asymmetry": 0.0, "isotope": "25Mg", "quadrupole_coupling_size_MHz": 1.51, "highest_NQR_line_MHz": 0.454}, "Pd1": {"Vzz_1e21_V_per_m2": -1.58, "asymmetry": 0.0, "isotope": "105Pd", "quadrupole_coupling_size_MHz": 25.2, "highest_NQR_line_MHz": 7.55}, "Pd2": {"Vzz_1e21_V_per_m2": -1.9, "asymmetry": 0.0, "isotope": "105Pd", "quadrupole_coupling_size_MHz": 30.3, "highest_NQR_line_MHz": 9.1}, "Pt": {"Vzz_1e21_V_per_m2": -3.65, "asymmetry": 0.0, "Vzz_axis": "along c (towards a neighbouring Pd)"}}}, "structure": {"cell": {"a": 3.207, "c": 15.212}, "sites": [["Mg", "1a", 0, 0, 0], ["Mg", "2g", 0, 0, 0.2004], ["Mg", "2g", 0, 0, 0.4015], ["Pd", "2h", 0.5, 0.5, 0.1002], ["Pd", "2h", 0.5, 0.5, 0.3003], ["Pt", "1d", 0.5, 0.5, 0.5]], "relaxed_in": "r²SCAN", "starting_structure": "a calculated one from the Alexandria database"}, "ground_state": {"method": "r²SCAN", "program": "our DFT code", "energy_above_hull_meV_per_atom": 8, "magnetic_order": "none"}, "notes_on_the_results": {"notes": ["By Löwdin's projections in our DFT code, Pt's d orbitals hold 9.45 electrons, and dxy + dx²−y² − (dxz + dyz)/2 − dz² is +0.02, with z along the axis of Vzz. These counts move charge from anions to cations, so they compare only between sites with like neighbours, and to about 0.03 electron. A positive imbalance makes Vzz more positive, but uneven p orbitals, which aren't counted, often outweigh it.", "The gradient at Pd1, Pd2 and Pt is what is left of large parts that cancel. In our repeats of gradients over 0.3 × 10²¹ V/m² that passed our other checks, our DFT code's and VASP's sizes differed by over a quarter at 3 of 36 sites of Pd.", "At Mg1, Mg2, Mg3, Pd1 and Pd2, a coarser mesh of k-points may change the gradient by up to a quarter, or by 0.04 × 10²¹ V/m² where it is small."]}, "run_times": {"this_property": ["Our DFT code, r²SCAN single point with electric field gradients (10 atoms, 2,592 k-points): 1.8 min on 4 vCPUs (Intel Xeon).", "Our DFT code, r²SCAN single point with electric field gradients on a coarser k-mesh as a check (10 atoms, 1,176 k-points): 19 s on 4 vCPUs (Intel Xeon).", "Our DFT code, r²SCAN single point (10 atoms, 576 k-points): 30 s on 4 vCPUs (AMD EPYC).", "Together these used 10 vCPU-minutes."]}}